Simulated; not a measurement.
{"film": "Ir", "face": "Ir(100)", "precursor": "Ir(EtCp)(chd)", "co_reactants": ["HCOOH"], "abbreviations": {"EtCpH": "1-ethylcyclopentadiene, C7H10", "EtCp": "ethylcyclopentadienyl, C7H9", "chd": "1,3-cyclohexadiene, C6H8", "C6H6": "benzene, C6H6"}, "about": "A calculated cycle of thermal atomic layer deposition (ALD), in growth on one face of the film itself, so it says nothing of nucleation on another material. Its values are calculated, and use a measurement only where they say so. The precursor and the process may never have been tried, and volatility wasn't calculated. * marks an adsorbed species, (g) a gas and (s) a solid. Formulas show which atoms are joined, and no multiple bonds.", "caveat": "In rev-vdW-DF2's tests of this slab with Cl, CO and an adatom, a finer k-mesh than the energies' moved an energy of adsorption by up to 0.009 eV (0.5%), a wider cell (where the site was the same) by 0.02 eV (0.9%), and more held layers by 0.06 eV (3.3%), where the percentages are of those energies' mean size. This face is as it was cut. A real clean Ir(100) takes on a denser, nearly hexagonal top layer, which many adsorbates undo, and which wasn't calculated.", "series": ["Thermal ALD on Ir(100) with HCOOH, in which the metal's precursor changes", "Thermal ALD on Ir(100) from Ir(EtCp)(chd), in which the co-reactant changes", "Thermal ALD from Ir(EtCp)(chd) and HCOOH, in which the film or its face changes"], "conditions": "Ir(EtCp)(chd) at 10 Pa for 2 s, then HCOOH at 100 Pa for 10 s, each followed by 5 s in vacuum.", "method": {"slab": "The slab was cut from the crystal at rev-vdW-DF2's lattice (a = 3.859 Å), and is 7.7 Å thick, with its lowest 60% of atoms held. In rev-vdW-DF2 its surface energy is 22% above that of the lowest face that was tried, (111).", "dft": "Plane-wave PAW DFT in our DFT code. Each adsorbed fragment and each step was calculated alone on a slab about 11 to 14 Å wide. Learned potentials proposed poses and paths, and rev-vdW-DF2 gave the structures and the adsorbates' harmonic vibrations. r²SCAN+rVV10, optB88-vdW and RPBE are single points on those. optB88-vdW is close kin to rev-vdW-DF2, so their agreement shows little. RPBE has no dispersion, and can leave a molecule unbound on those structures, which acts as a false barrier to its landing, so its kinetics means little for bulky precursors.", "network": "The steps were listed by rule: the loss of each ligand, the scissions of small fragments, chosen transfers of H and of ligands, and the ways to volatile products. A step outside that list may be faster. A metal complex or silane that any of our cycles doses is taken only in the pose in which it lands, even where a step makes it on the face. Some have a form that is lower by 0.2 to about 2 eV, so such a step can be far too slow. A larger ligand breaks down only by the one or two routes that a rough search with the learned potential PET-MAD found easiest, and takes H in one order. That choice matters: for one Ru precursor, adding other cycles' carbon fragments cut the growth 7 to 600 times, and the precursor's own deposition thousands of times.", "rates": "Harmonic transition-state theory, on the adsorbates' own modes less a saddle's lowest, with those under 50 cm⁻¹ raised to that, and ideal gases with their full entropy. There's no tunnelling, and equivalent paths count once. Diffusion and a molecule's landing in its adsorbed state are assumed to have no barrier. An atom joins or leaves a solid, with no barrier, as a bare adatom. On a flat face a lone one usually lies well above the solid, so the last ligand may leave more easily at a real step or island. A metal atom can also do so with one of the face's O, as at a kink, and in a further run with one halogen. Either can give etching, which may or may not be real. Where DFT's layers of a compound film's own elements, or of Al or Zn, gather into islands, atoms also pass straight between those and the solids, which can speed etching as well as growth, though a step's values are a lone adatom's. Other atoms first have to leave theirs.", "simulation": "Our own mean-field rate equations, with 15 sites a nm² and nothing fitted to measurements, ran from the clean face for up to 100 cycles. Residues can go on building up for thousands, so even a growth that isn't marked as still changing may later fall, or stop. By-products never return, one with a metal, Si or B but no C or H leaves no faster than its vapour pressure in that functional allows (where it isn't also a reactant, and the calculated solids and 100 Pa of O2 can make it up; RPBE's is often many powers of ten above the others', and can give false etching), and the face keeps its structure. In a cycle, residues stay on top and block the face, and a solid that their chemical potentials favour is only noted. The precursor was also run by itself, on the steps that all its cycles on this face share, and once more with its metal's carbides, nitrides, oxides and phosphides free to grow and one atomic layer of the film within reach. Any carbon of its own can also become graphite, with no barrier, in a third such run, and in no other. In those three its own O, and its N except on a nitride, are crowded as its other fragments are. No other solid has a surface of its own, so the model can miss the growth of an oxide that ends a real window. The cycles ended sooner only where they repeated exactly, or were very slow to integrate. Any others are marked as still changing if their deposit varied by over 5% plus 0.005 atoms a nm² in the last 30, unless they swing. A swing's mean can depend on the time steps. Bare foreign adatoms that are under 1e-20 a site name no solid, unless the face also holds islands of them, or bare carbon chains.", "crowding": "A fragment's binding weakens as in DFT's layers of it, or of one with the same two or more atoms other than H, and steeply beyond the densest, which a small cell can make too sharp for a large ligand. Any other, and NH3, is raised by the layer's spreading pressure times its van der Waals footprint, and if it's volatile by at most its binding. Any attraction in DFT's layers is left out, unless single atoms gather into islands. A gas with a calculated vapour pressure counts as volatile above 1e-4 Pa, a sharp switch that can itself start or stop the growth. Only this cycle's own layers lend their curves, so another cycle on this face may crowd the same fragment differently. A molecule that may lie on top of the layer takes almost no room, so one that evaporates slowly can pile up past a layer. A metal complex's saddle is raised as its reactants are, and any other by the mean of its two sides. There are no hydrogen bonds between unlike species, so NH3 and H2O are hindered too much. In 5678 of our rev-vdW-DF2 calculations of a fragment or a saddle in a layer of another, made after this rule was chosen, the mean rise was 0.52 eV, and 0.80 eV by this rule, whose mean error was 0.50 eV (77% of the rises' mean size). 40% of those layers were of O, CO, Cl or F, and 75% on pure metals. A full layer can jam, since a step's products need their whole size in it, which can give a false lack of growth. Growth can be very sensitive to those sizes: making one residue 7% smaller cut one cycle's a hundredfold, and giving fragments that differ only in H their own sizes, in place of one, moved some onsets by over 200 K, in several functionals alike. The model also assumes that H crowds only H, that bare metal atoms crowd only each other, that a co-reactant's own O, N, halogen, Si, B, Al or Zn species crowd only each other (but for O beside a halide or oxide precursor), and that all the rest crowd each other. In DFT's layers those groups do crowd each other. The assumption stands in for a real layer's defects and for reactions on top of it, so the groups' amounts can add up to more than a real face holds. One further run has a single group. Where a layer was calculated in two cells, and its lone fragment binds more strongly in the wider one than in the narrower, that gain is left out, as is any smaller repulsion."}, "checks_against_measurements": ["This model missed our pass mark against published processes (70% of each outcome right, and temperatures within 50 K, better than guessing their median and 75% in order). So did an earlier version, whose cases guided its changes. It ran at its own doses, on flat faces, and is fitted to no case, but wasn't built blind to any. Growth counted, self-limited or not, at any temperature that the paper tried, unless one foreign solid stayed favoured. The figures are rev-vdW-DF2's. Its new cases are too few for a pass. Of 6 processes that grew the metal, it grew it in 3, but all of those are just old cases with one more dose. In 6 that grew an oxide or a nitride, it grew no metal, but nothing else either. For 7 precursors, its temperatures of decomposition were a mean 219 K from the published ones (42% of the absolute temperature; +162 K with its sign), or 120 K (23%; +40 K) if their carbon can become graphite, against 85 K for guessing their median. Many of the published ones are only upper bounds, and one is disputed. On the old cases, which are no test of the changes, it grew the metal in 19 of the 24 that did (RPBE in 4, and rev-vdW-DF2 in 2 if every adsorbate crowds every other), and wrongly in 3 of the 11 that didn't. It was off by 78 K (16%; +58 K) in 18 lowest reported temperatures of growth, against 47 K for guessing, and by 267 K (50%; +255 K) in 8 of decomposition, or 126 K (24%; +37 K) with graphite, against 86 K. Temperatures outside 50 to 650 °C count as those ends, and without graphite 9 of the 15 precursors didn't decompose below 650 °C. Most of the processes that grew the metal burn the ligands of Ru, Rh or Ir, and none confirms the model's growth from a chloride, or of a silicide or an aluminide.", "The model also missed our pass mark on published processes for Co, Cu, Ni, Pt, W and four nitrides, with no silicide or aluminide among them. They were listed beforehand, but the model was then changed after runs on closely related cycles, and a few weren't calculated. In rev-vdW-DF2 it grew the metal in 13 of 15 that did (7 if every adsorbate crowds every other, and 4 in RPBE), though two of those were only a Cu precursor's own decomposition. The count stayed at 13 until more of nitrogen's steps were added, which made it 14, but that came after these results had been seen, so the gain is no test. It grew the metal in just 2 of 12 more that had been set aside as poorer tests. It grew a conducting nitride in 2 of 10 that did, and only from 450 °C. Of 28 that gave an oxide, another nitride or nothing, it wrongly grew the conductor in 11 (4 with that crowding), and nothing in 14. With O₂ or O₃ as the only co-reactant, all 12 processes of Co, Cu, Ni and W really gave oxides, but it gave the metal in 7. It was off by a mean 122 K (23% of the absolute temperature; +89 K with its sign) in 11 lowest reported temperatures of growth, most of all on the nitrides, against 79 K for guessing their median. In 11 temperatures of decomposition, many only bounds and none on Cu or Ni, it was off by 264 K (51%; +264 K), or 135 K (26%; +84 K) with graphite, against 66 K. Those figures count as 650 °C the 2 that didn't grow below that, and the 7 that didn't decompose (1 with graphite).", "Against the tabulated enthalpies of 26 whole reactions of 12 precursors (halides, carbonyls and RuO₄), for each molecule of precursor, the mean absolute error was 1.57 eV (47% of the mean size) in rev-vdW-DF2, 1.59 (47%) in r²SCAN+rVV10, 1.94 (57%) in optB88-vdW and 1.76 (52%) in RPBE. Every one was too far uphill in every method, so the methods' spread doesn't show this error. VASP repeated three of them in all but RPBE, and was a further 0.05 to 0.36 eV uphill (2% to 13% of the error). In rev-vdW-DF2, 93 differences between them of over 0.3 eV (5.1 on average) were 15% off, and 95% had the right sign. So rev-vdW-DF2 missed our pass mark (0.5 eV and 15%). For 3 that burn two precursors' ligands, the mean absolute error was 5.53 eV (8.9% of the mean size) in rev-vdW-DF2, 4.46 (7.1%) in r²SCAN+rVV10, 5.67 (9.1%) in optB88-vdW and 4.88 (7.8%) in RPBE. So rev-vdW-DF2 missed our pass mark (the same).", "Against 15 barriers of small molecules on Ru, Rh, Ir and NiAl, derived from measurements (three are those of functionals that match molecular beams, one of them RPBE), the mean absolute error was 0.41 eV (46% of the mean size) in rev-vdW-DF2, 0.50 (55%) in r²SCAN+rVV10, 0.35 (39%) in optB88-vdW and 0.16 (18%) in RPBE. On average rev-vdW-DF2 put the 7 from the gas 0.56 eV (77%) too low, the 5 splittings on the surface 0.29 eV (31%) too low and the 3 recombinations 0.28 eV (22%) too high. In rev-vdW-DF2, 29 differences between them of over 0.2 eV (0.87 on average) were 58% off, and 86% had the right sign. So rev-vdW-DF2 missed our pass mark (0.2 eV and 25%, with differences under 50% off and 85% right in sign). RPBE met it. Trends between faces are barely tested. No measured case had a halogen, a precursor or a large ligand, or was on Mo or a silicide.", "Against 9 binding energies of H, O and small molecules on Ru, Rh and Ir, derived from measurements, the mean absolute error was 0.33 eV (29% of the mean size) in rev-vdW-DF2, 0.49 (43%) in r²SCAN+rVV10, 0.33 (29%) in optB88-vdW and 0.29 (25%) in RPBE. In rev-vdW-DF2, all of them were too strong. RPBE's error is mostly that of NH₃ and two alkanes, which it binds too weakly or not at all. In rev-vdW-DF2, 7 differences between them of over 0.2 eV (0.61 on average) were 25% off, and 100% had the right sign. So rev-vdW-DF2 missed our pass mark (0.2 eV and 25%, with differences under 50% off and 85% right in sign). Trends between faces are barely tested. No measured case had a halogen, a precursor or a large ligand, or was on Mo or a compound."], "this_network": {"fragments": 89, "steps": {"with a saddle": 118, "with an estimated top": 5, "dropped, since a fragment of theirs falls apart by itself": 1, "left out for want of a value": 1}, "layers": 13, "left_out": ["C2H5* → CH3* + CH2*"]}, "how_steps_are_given": "Each functional's list is the reaction energy and the barrier (electronic, in eV), and log10 of the rate constant per second at 200, 300 and 400 °C. All are for the bare face, and count from reactants that lie apart, so crowding changes them. A rate is the constant times each reactant's coverage, and a landing's is for one site at its dose's pressure. The bonds and the prefactor are rev-vdW-DF2's, and the prefactor goes with the electronic barrier at 300 °C. The lists of fastest steps rank only scissions, chosen transfers and desorption, and not additions or most other reverse steps, which may be faster.", "cycle": {"simulation": "rev-vdW-DF2's at 350 °C", "outcome": "self-limited growth, with solid C favoured", "its last cycle's balance for each Ir atom, to two figures, without traces but with side reactions, which an endless supply of gas can make huge": "Ir(EtCp)(chd)(g) + 46000 HCOOH(g) → Ir(s) + 0.39 C6H6(g) + 43000 CO2(g) + 2800 CO(g) + 43000 H2(g) + 2800 H2O(g)", "route": "One closed route along that cycle's net flows, for one unit of Ir. Others run beside it, so its net reaction needn't be the balance.", "net": {"reaction": "Ir(EtCp)(chd)(g) + 13 HCOOH(g) → Ir(s) + 26 CO(g) + 43/2 H2(g)", "electronic energy, and free energy at 200, 300 and 400 °C with each gas at 1 bar, in eV": {"rev-vdW-DF2": [31.77, 3.86, -0.79, -5.47], "r²SCAN+rVV10": [34.64, 6.73, 2.09, -2.59], "optB88-vdW": [29.46, 1.55, -3.1, -7.78], "RPBE": [27.04, -0.87, -5.52, -10.2]}, "agreement": "The functionals disagree on the sign at 300 °C, where they differ by up to 7.61 eV, or 265% of its mean size.", "by_other_methods": {"about": "Enthalpy at 298 K, partly from measurement. The gases and the solid's free atoms are in each method, in Gaussians, with rev-vdW-DF2's vibrations. The atoms condense by their elements' measured enthalpies of sublimation (CRC Handbook, 2000), and a compound forms from its elements in rev-vdW-DF2. It has no spin–orbit coupling, whose lowering of a heavy atom would put deposition further downhill. No rate or simulation uses it. Against the tabulated enthalpies of 12 reductions of gaseous halides and oxides by H₂, the mean absolute error was 0.46 eV (20% of the mean size) in ωB97M-V, 0.55 (23%) in ωB97M(2) and 0.35 (15%) in CCSD(T). So ωB97M-V missed our pass mark (0.5 eV and 15%). On the 26 reactions by which the slabs' methods were checked, the mean absolute error was 0.72 eV (21% of the mean size) in ωB97M-V, 0.85 (25%) in ωB97M(2) and 0.32 (9.4%) in CCSD(T). On the 3 that burn ligands, the mean absolute error was 1.68 eV (2.7% of the mean size) in ωB97M-V, 1.68 (2.7%) in ωB97M(2) and 0.32 (2.1%) in CCSD(T) (on the 1 that gave a value). No scored case had Rh or Ir.", "enthalpy_at_25_°C_eV": {"CCSD(T)": 18.72, "ωB97M-V": 20.52, "ωB97M(2)": 20.38}}}, "doses": [{"dose": "Ir(EtCp)(chd)", "sum": "Ir(EtCp)(chd)(g) → Ir(s) + 13/6 CCCHCHCC* + 19/3 H2(g)", "steps": [{"step": "Ir(EtCp)(chd)(g) → Ir(EtCp)(chd)*", "rev-vdW-DF2": [-1.62, 0.0, 3.6, 3.6, 3.5], "r²SCAN+rVV10": [-1.98, 0.0, 3.6, 3.6, 3.5], "optB88-vdW": [-1.7, 0.0, 3.6, 3.6, 3.5], "RPBE": [0.07, 0.07, -2.3, -2.0, -1.8]}, {"step": "Ir(EtCp)(chd)* → Ir(chd)* + (EtCp)*", "note": "Its top isn't a converged saddle, but is held where a learned potential's was.", "rev-vdW-DF2": [-4.15, 11.4, 11.6, 11.7], "r²SCAN+rVV10": [-4.49, 0.1, 12.1, 12.1, 12.2], "optB88-vdW": [-4.03, 0.26, 10.4, 10.7, 11.0], "RPBE": [-3.46, 8.0, 8.7, 9.3], "log10_prefactor": 13.0}, {"step": "Ir(chd)* → Ir(cyclo[CH2CHCHCHCHCH])* + H*", "rev-vdW-DF2": [-0.42, 0.44, 8.8, 9.3, 9.6], "r²SCAN+rVV10": [-0.53, 0.36, 9.7, 10.0, 10.2], "optB88-vdW": [-0.35, 0.57, 7.5, 8.2, 8.7], "RPBE": [-0.26, 1.09, 1.8, 3.5, 4.7], "bonds_at_the_saddle": "C–H 1.59 Å", "log10_prefactor": 13.1}, {"step": "(EtCp)* → cyclo[C(CH2CH2)CHCHCHCH]* + H*", "rev-vdW-DF2": [-0.48, 0.44, 8.6, 9.1, 9.6], "r²SCAN+rVV10": [-0.63, 0.37, 9.4, 9.8, 10.1], "optB88-vdW": [-0.4, 0.55, 7.5, 8.2, 8.8], "RPBE": [-0.1, 0.78, 5.0, 6.2, 7.0], "bonds_at_the_saddle": "C–H 1.44 Å", "log10_prefactor": 13.0}, {"step": "cyclo[C(CH2CH2)CHCHCHCH]* → cyclo[C(CH2CH)CHCHCHCH]* + H*", "rev-vdW-DF2": [-0.5, 0.14, 12.5, 12.6, 12.6], "r²SCAN+rVV10": [-0.61, 0.08, 13.0, 13.1, 13.0], "optB88-vdW": [-0.41, 0.22, 11.6, 11.8, 12.0], "RPBE": [-0.41, 0.21, 11.7, 11.9, 12.1], "bonds_at_the_saddle": "C–H 1.50 Å", "log10_prefactor": 13.8}, {"step": "Ir(cyclo[CH2CHCHCHCHCH])* → Ir* + cyclo[CH2CHCHCHCHCH]*", "rev-vdW-DF2": [-0.63, 5.5, 6.6, 7.4], "r²SCAN+rVV10": [-0.69, 0.57, 6.7, 7.5, 8.2], "optB88-vdW": [-0.6, 0.75, 4.7, 5.9, 6.8], "RPBE": [0.01, 1.45, -2.8, -0.2, 1.5], "bonds_at_the_saddle": "Ir–C 3.10 Å", "log10_prefactor": 12.5}, {"step": "cyclo[C(CH2CH)CHCHCHCH]* → cyclo[C(CH2C)CHCHCHCH]* + H*", "rev-vdW-DF2": [-0.14, 7.3, 8.3, 9.1], "r²SCAN+rVV10": [-0.25, 0.63, 7.6, 8.6, 9.3], "optB88-vdW": [-0.1, 0.72, 6.7, 7.8, 8.7], "RPBE": [-0.1, 0.71, 6.8, 7.9, 8.7], "bonds_at_the_saddle": "C–H 1.41 Å", "log10_prefactor": 14.1}, {"step": "cyclo[C(CH2C)CHCHCHCH]* → CHCHCHCHCCH2C*", "rev-vdW-DF2": [0.38, 1.09, 1.7, 3.7, 5.1], "r²SCAN+rVV10": [0.2, 1.07, 1.9, 3.9, 5.2], "optB88-vdW": [1.14, 1.2, 3.2, 4.7], "RPBE": [0.51, 1.13, 1.3, 3.3, 4.7], "bonds_at_the_saddle": "C–C 1.97 Å", "log10_prefactor": 13.3}, {"step": "cyclo[CH2CHCHCHCHCH]* → C6H6* + H*", "rev-vdW-DF2": [7.9, 8.9, 9.6], "r²SCAN+rVV10": [-0.79, 0.56, 8.3, 9.2, 9.8], "optB88-vdW": [-0.61, 7.1, 8.2, 9.0], "RPBE": [-0.57, 0.66, 7.2, 8.3, 9.0], "bonds_at_the_saddle": "C–H 1.33 Å", "log10_prefactor": 14.1}, {"step": "CHCHCHCHCCH2C* → CHCCHCHCCH2C* + H*", "rev-vdW-DF2": [0.13, 11.7, 11.9, 12.1], "r²SCAN+rVV10": [-0.7, 11.3, 11.6, 11.7], "optB88-vdW": [-0.69, 0.12, 11.7, 11.9, 12.1], "RPBE": [-0.7, 0.09, 12.1, 12.2, 12.3], "bonds_at_the_saddle": "C–H 1.35 Å", "log10_prefactor": 13.0}, {"step": "C6H6* → cyclo[CCHCHCHCHCH]* + H*", "rev-vdW-DF2": [0.66, 1.35, -0.1, 2.1, 3.7], "r²SCAN+rVV10": [0.6, 1.35, -0.2, 2.1, 3.7], "optB88-vdW": [0.72, 1.43, -1.0, 1.4, 3.1], "RPBE": [0.72, 1.41, -0.8, 1.6, 3.3], "bonds_at_the_saddle": "C–H 1.55 Å", "log10_prefactor": 14.0}, {"step": "CHCCHCHCCH2C* → CCH2CCHCHCC* + H*", "rev-vdW-DF2": [0.28, 0.98, 4.0, 5.6, 6.8], "r²SCAN+rVV10": [0.19, 0.97, 4.2, 5.8, 6.9], "optB88-vdW": [0.33, 1.04, 3.4, 5.1, 6.4], "RPBE": [0.34, 1.04, 3.4, 5.1, 6.4], "bonds_at_the_saddle": "C–H 1.52 Å", "log10_prefactor": 14.3}, {"step": "cyclo[CCHCHCHCHCH]* → cyclo[CCCHCHCHCH]* + H*", "rev-vdW-DF2": [-0.3, 0.37, 10.4, 10.9, 11.3], "r²SCAN+rVV10": [-0.36, 0.36, 10.4, 11.0, 11.3], "optB88-vdW": [-0.32, 0.37, 10.4, 10.9, 11.3], "RPBE": [-0.43, 0.25, 11.6, 12.0, 12.2], "bonds_at_the_saddle": "C–H 1.44 Å", "log10_prefactor": 14.2}, {"step": "CCH2CCHCHCC* → CCHCHCC* + CH2C*", "rev-vdW-DF2": [0.28, 1.17, 2.2, 4.2, 5.7], "r²SCAN+rVV10": [0.21, 1.24, 1.4, 3.6, 5.2], "optB88-vdW": [0.33, 1.11, 2.7, 4.7, 6.1], "RPBE": [0.22, 1.1, 2.9, 4.9, 6.2], "bonds_at_the_saddle": "C–C 2.54 Å", "log10_prefactor": 14.5}, {"step": "cyclo[CCCHCHCHCH]* → CCHCHCHCHC*", "rev-vdW-DF2": [0.3, 1.7, -4.3, -1.2, 0.9], "r²SCAN+rVV10": [0.23, 1.63, -3.5, -0.6, 1.4], "optB88-vdW": [0.55, 1.75, -4.8, -1.7, 0.5], "RPBE": [0.51, 1.83, -5.7, -2.4, -0.1], "bonds_at_the_saddle": "C–C 2.22 Å", "log10_prefactor": 13.7}, {"step": "CCHCHCHCHC* → CCHCHCHCC* + H*", "rev-vdW-DF2": [-0.34, 8.8, 9.6, 10.1], "r²SCAN+rVV10": [-0.48, 0.42, 9.6, 10.2, 10.6], "optB88-vdW": [-0.32, 0.52, 8.5, 9.3, 9.9], "RPBE": [-0.28, 0.54, 8.2, 9.1, 9.7], "bonds_at_the_saddle": "C–H 1.41 Å", "log10_prefactor": 13.9}, {"step": "CCHCHCHCC* → CCCHCHCC* + H*", "rev-vdW-DF2": [-0.34, 8.9, 9.7, 10.2], "r²SCAN+rVV10": [-0.48, 0.42, 9.7, 10.3, 10.7], "optB88-vdW": [-0.32, 0.53, 8.5, 9.3, 9.9], "RPBE": [-0.27, 0.56, 8.2, 9.0, 9.7], "bonds_at_the_saddle": "C–H 1.41 Å", "log10_prefactor": 14.0}, {"step": "CH2C* → CHC* + H*", "rev-vdW-DF2": [-0.34, 0.41, 9.7, 10.2, 10.6], "r²SCAN+rVV10": [-0.43, 0.37, 10.1, 10.6, 10.9], "optB88-vdW": [-0.3, 0.44, 9.3, 9.9, 10.4], "RPBE": [-0.23, 0.5, 8.7, 9.5, 10.0], "bonds_at_the_saddle": "C–H 1.44 Å", "log10_prefactor": 13.8}, {"step": "CHC* → CH* + C*", "times": "2/3", "rev-vdW-DF2": [-0.58, 1.35, -0.8, 1.6, 3.3], "r²SCAN+rVV10": [-0.71, 1.35, -0.9, 1.6, 3.3], "optB88-vdW": [-0.47, 1.4, -1.4, 1.1, 2.9], "RPBE": [-0.56, 1.35, -0.8, 1.6, 3.3], "bonds_at_the_saddle": "C–C 1.95 Å", "log10_prefactor": 13.5}, {"step": "2 CHC* → CCHCHC*", "times": "1/6", "rev-vdW-DF2": [0.29, 1.6, -4.2, -1.2, 0.9], "r²SCAN+rVV10": [0.35, 1.71, -5.4, -2.2, 0.0], "optB88-vdW": [0.3, 1.59, -4.2, -1.2, 0.9], "RPBE": [0.27, 1.64, -4.6, -1.6, 0.6], "bonds_at_the_saddle": "C–C 2.00 Å", "log10_prefactor": 12.8}, {"step": "CH* → C* + H*", "times": "2/3", "rev-vdW-DF2": [0.09, 1.03, 3.5, 5.2, 6.5], "r²SCAN+rVV10": [0.01, 1.06, 3.3, 5.0, 6.3], "optB88-vdW": [0.13, 1.09, 2.9, 4.8, 6.1], "RPBE": [0.14, 1.08, 3.0, 4.8, 6.1], "bonds_at_the_saddle": "C–H 1.46 Å", "log10_prefactor": 14.3}, {"step": "CCHCHC* + C* → CCHCHCC*", "times": "1/6", "rev-vdW-DF2": [0.43, 1.81, -6.1, -2.7, -0.4], "r²SCAN+rVV10": [0.5, 2.0, -8.0, -4.4, -1.7], "optB88-vdW": [0.3, 1.79, -5.9, -2.6, -0.2], "RPBE": [0.45, 1.8, -5.9, -2.6, -0.3], "bonds_at_the_saddle": "C–C 1.87 Å", "log10_prefactor": 13.2}, {"step": "CCHCHCC* + C* → CCCHCHCC*", "times": "7/6", "rev-vdW-DF2": [0.0, 1.39, -1.9, 0.7, 2.5], "r²SCAN+rVV10": [0.08, 1.5, -3.1, -0.3, 1.7], "optB88-vdW": [0.0, 1.34, -1.3, 1.2, 2.9], "RPBE": [0.02, 1.42, -2.1, 0.5, 2.3], "bonds_at_the_saddle": "C–C 2.22 Å", "log10_prefactor": 12.9}, {"step": "2 H* → H2*, with no saddle by assumption", "times": "19/3", "note": "Many starts of H2* fell apart as they relaxed on the learned potential PET-MAD, so the simulation lets it split and rejoin with no saddle, beside any path that has one. DFT didn't test that.", "reaction_energy_eV": {"rev-vdW-DF2": 1.24, "r²SCAN+rVV10": 1.51, "optB88-vdW": 1.13, "RPBE": 1.04}}, {"step": "H2* → H2(g)", "times": "19/3", "rev-vdW-DF2": [0.05, 0.05, 11.7, 11.6, 11.6], "r²SCAN+rVV10": [0.07, 0.07, 11.5, 11.5, 11.4], "optB88-vdW": [0.06, 0.06, 11.5, 11.5, 11.5], "RPBE": [-0.03, 0.0, 12.6, 12.3, 12.2], "log10_prefactor": 12.1}, {"step": "Ir* → Ir(s)", "reaction_energy_eV": {"rev-vdW-DF2": -0.85, "r²SCAN+rVV10": -0.91, "optB88-vdW": -0.74, "RPBE": -0.7}}]}, {"dose": "HCOOH", "sum": "13/6 CCCHCHCC* + 13 HCOOH(g) → 26 CO(g) + 91/6 H2(g)", "steps": [{"step": "CCCHCHCC* → CCHCHCC* + C*", "times": "13/6", "rev-vdW-DF2": [0.0, 1.39, -1.4, 1.2, 2.9], "r²SCAN+rVV10": [-0.08, 1.42, -1.7, 0.9, 2.8], "optB88-vdW": [0.0, 1.33, -0.7, 1.7, 3.4], "RPBE": [-0.02, 1.39, -1.4, 1.1, 2.9], "bonds_at_the_saddle": "C–C 2.22 Å", "log10_prefactor": 13.4}, {"step": "CCHCHCC* → CCHCHC* + C*", "times": "13/6", "rev-vdW-DF2": [-0.43, 1.38, -0.4, 2.0, 3.8], "r²SCAN+rVV10": [-0.5, 1.5, -1.7, 1.0, 2.9], "optB88-vdW": [-0.3, 1.49, -1.6, 1.1, 3.0], "RPBE": [-0.45, 1.35, -0.1, 2.3, 4.0], "bonds_at_the_saddle": "C–C 1.87 Å", "log10_prefactor": 14.2}, {"step": "CCHCHC* → 2 CHC*", "times": "13/6", "rev-vdW-DF2": [-0.29, 1.3, 0.1, 2.4, 4.0], "r²SCAN+rVV10": [-0.35, 1.35, -0.5, 1.9, 3.6], "optB88-vdW": [-0.3, 1.29, 0.2, 2.5, 4.1], "RPBE": [-0.27, 1.37, -0.6, 1.8, 3.5], "bonds_at_the_saddle": "C–C 2.00 Å", "log10_prefactor": 13.9}, {"step": "HCOOH(g) → HCOOH*", "times": "13", "rev-vdW-DF2": [-0.85, 0.0, 5.1, 5.0, 5.0], "r²SCAN+rVV10": [-1.06, 0.0, 5.1, 5.0, 5.0], "optB88-vdW": [-0.87, 0.0, 5.1, 5.0, 5.0], "RPBE": [-0.2, 0.0, 3.3, 3.1, 3.0]}, {"step": "HCOOH* → HCOO* + H*", "times": "13", "rev-vdW-DF2": [-0.8, 0.33, 10.6, 11.0, 11.3], "r²SCAN+rVV10": [-0.95, 0.35, 10.3, 10.7, 11.1], "optB88-vdW": [-0.8, 0.3, 10.9, 11.2, 11.5], "RPBE": [-0.62, 0.32, 10.7, 11.0, 11.3], "bonds_at_the_saddle": "O–H 1.85 Å", "log10_prefactor": 13.9}, {"step": "HCOO* → HCO* + O*", "times": "13", "rev-vdW-DF2": [0.08, 0.71, 5.3, 6.5, 7.3], "r²SCAN+rVV10": [0.02, 0.73, 5.0, 6.3, 7.2], "optB88-vdW": [0.15, 0.75, 4.8, 6.1, 7.0], "RPBE": [0.38, 0.95, 2.7, 4.3, 5.5], "bonds_at_the_saddle": "O–C 1.85 Å", "log10_prefactor": 12.7}, {"step": "CHC* → CH* + C*", "times": "13/3", "values": "as above"}, {"step": "CH* + O* → HCO*", "times": "13/3", "rev-vdW-DF2": [0.26, 0.91, 2.9, 4.6, 5.8], "r²SCAN+rVV10": [0.32, 1.0, 1.9, 3.8, 5.1], "optB88-vdW": [0.23, 0.84, 3.7, 5.2, 6.3], "RPBE": [0.28, 0.93, 2.7, 4.4, 5.7], "bonds_at_the_saddle": "C–O 1.99 Å", "log10_prefactor": 12.6}, {"step": "HCO* → CO* + H*", "times": "52/3", "rev-vdW-DF2": [-0.87, 0.71, 7.1, 8.4, 9.3], "r²SCAN+rVV10": [-0.95, 0.84, 5.7, 7.2, 8.3], "optB88-vdW": [-0.91, 0.65, 7.7, 8.9, 9.7], "RPBE": [-1.19, 0.41, 10.3, 11.0, 11.5], "bonds_at_the_saddle": "C–H 1.17 Å", "log10_prefactor": 14.6}, {"step": "C* + O* → CO*", "times": "26/3", "rev-vdW-DF2": [-0.7, 1.42, -2.4, 0.2, 2.1], "r²SCAN+rVV10": [-0.64, 1.54, -3.7, -0.9, 1.2], "optB88-vdW": [-0.81, 1.34, -1.6, 0.9, 2.7], "RPBE": [-1.04, 1.44, -2.6, 0.1, 2.0], "bonds_at_the_saddle": "C–O 2.00 Å", "log10_prefactor": 12.7}, {"step": "CO* → CO(g)", "times": "26", "rev-vdW-DF2": [2.24, 2.24, -7.5, -3.5, -0.7], "r²SCAN+rVV10": [2.48, 2.48, -10.0, -5.6, -2.5], "optB88-vdW": [2.2, 2.2, -7.1, -3.2, -0.4], "RPBE": [1.87, 1.87, -3.6, -0.3, 2.0], "log10_prefactor": 16.2}, {"step": "2 H* → H2*, with no saddle by assumption", "times": "91/6", "values": "as above"}, {"step": "H2* → H2(g)", "times": "91/6", "values": "as above"}]}]}, "competing_reactions": {"fastest_steps_of_each_reactant_and_ligand": {"Ir(EtCp)(chd)*": [{"step": "Ir(EtCp)(chd)* → Ir(chd)* + (EtCp)*", "values": "as above"}, {"step": "Ir(EtCp)(chd)* + H* → Ir(chd)* + EtCpH*", "note": "Its top isn't a converged saddle, but is held where a learned potential's was.", "rev-vdW-DF2": [-3.43, 0.13, 11.3, 11.4, 11.4], "r²SCAN+rVV10": [-3.65, 0.02, 12.4, 12.3, 12.2], "optB88-vdW": [-3.37, 0.25, 10.0, 10.3, 10.5], "RPBE": [-2.7, 0.52, 7.2, 7.9, 8.5], "log10_prefactor": 12.5}, {"step": "Ir(EtCp)(chd)* → Ir(cyclo[C(CH2CH2)CHCHCHCH])(chd)* + H*", "rev-vdW-DF2": [-4.17, 7.8, 8.5, 9.1], "r²SCAN+rVV10": [-4.68, 0.47, 9.0, 9.6, 10.0], "optB88-vdW": [-3.91, 0.8, 5.5, 6.7, 7.5], "RPBE": [-2.42, 1.13, 2.0, 3.8, 5.0], "bonds_at_the_saddle": "C–H 1.42 Å", "log10_prefactor": 13.7}, {"step": "Ir(EtCp)(chd)* → Ir(EtCp)(chd)(g)", "rev-vdW-DF2": [1.62, 1.62, 0.9, 3.8, 5.8], "r²SCAN+rVV10": [1.98, 1.98, -2.9, 0.7, 3.2], "optB88-vdW": [1.7, 1.7, 0.1, 3.1, 5.2], "RPBE": [-0.07, 0.0, 13.0, 13.1, 13.1], "log10_prefactor": 18.1}], "HCOOH*": [{"step": "HCOOH* → HCOO* + H*", "values": "as above"}, {"step": "HCOOH* → HCO* + OH*", "rev-vdW-DF2": [-0.74, 0.23, 9.6, 9.9, 10.2], "r²SCAN+rVV10": [-0.94, 0.19, 9.9, 10.2, 10.5], "optB88-vdW": [-0.69, 0.23, 9.6, 9.9, 10.2], "RPBE": [-0.32, 6.7, 7.6, 8.2], "bonds_at_the_saddle": "C–O 1.87 Å", "log10_prefactor": 11.9}, {"step": "HCOOH* → COOH* + H*", "rev-vdW-DF2": [-0.95, 0.38, 8.9, 9.5, 10.0], "r²SCAN+rVV10": [-1.14, 0.36, 9.1, 9.7, 10.1], "optB88-vdW": [-0.88, 0.44, 8.4, 9.0, 9.5], "RPBE": [-0.8, 0.53, 7.3, 8.2, 8.8], "bonds_at_the_saddle": "C–H 1.18 Å", "log10_prefactor": 12.9}, {"step": "HCOOH* → HCOOH(g)", "rev-vdW-DF2": [0.85, 0.85, 7.8, 9.3, 10.3], "r²SCAN+rVV10": [1.06, 1.06, 5.6, 7.4, 8.7], "optB88-vdW": [0.87, 0.87, 7.6, 9.1, 10.1], "RPBE": [0.2, 0.2, 13.0, 13.1, 13.1], "log10_prefactor": 16.7}], "(EtCp)*": [{"step": "(EtCp)* → cyclo[C(CH2CH2)CHCHCHCH]* + H*", "values": "as above"}], "chd*": [{"step": "chd* → cyclo[CH2CHCHCHCHCH]* + H*", "rev-vdW-DF2": [-0.93, 0.12, 12.5, 12.6, 12.6], "r²SCAN+rVV10": [-1.1, 0.04, 13.0, 13.1, 13.1], "optB88-vdW": [-0.86, 0.19, 11.8, 12.0, 12.1], "RPBE": [-0.76, 0.24, 11.3, 11.6, 11.8], "bonds_at_the_saddle": "C–H 1.39 Å", "log10_prefactor": 13.7}, {"step": "chd* → chd(g)", "rev-vdW-DF2": [2.98, 2.98, -13.1, -7.6, -3.8], "r²SCAN+rVV10": [3.4, 3.4, -17.4, -11.2, -6.8], "optB88-vdW": [2.84, 2.84, -11.6, -6.3, -2.7], "RPBE": [1.36, 1.36, 4.2, 6.7, 8.4], "log10_prefactor": 18.7}]}, "the_precursor_alone": {"about": "One dose and purge of the precursor on the clean face at 400 °C, in rev-vdW-DF2's simulation.", "gases_given_off_less_taken_up_per_nm2": {"H2(g)": 7.9, "Ir(EtCp)(chd)(g)": -1.4, "C6H6(g)": 0.34}, "left_on_each_nm2": {"CCCHCHCC*": 2.2, "CHCCHCHC*": 0.52, "C*": 0.23, "CCHCHC*": 0.057}, "one_of_its_routes": "Ir(EtCp)(chd)(g) → Ir(s) + C6H6(g) + 1/3 CCCHCHCC* + CHCCHCHC* + 11/3 H2(g)", "steps": [{"step": "Ir(EtCp)(chd)(g) → Ir(EtCp)(chd)*", "values": "as above"}, {"step": "Ir(EtCp)(chd)* → Ir(chd)* + (EtCp)*", "values": "as above"}, {"step": "Ir(chd)* → Ir(cyclo[CH2CHCHCHCHCH])* + H*", "values": "as above"}, {"step": "(EtCp)* → cyclo[C(CH2CH2)CHCHCHCH]* + H*", "values": "as above"}, {"step": "cyclo[C(CH2CH2)CHCHCHCH]* → cyclo[C(CH2CH)CHCHCHCH]* + H*", "values": "as above"}, {"step": "Ir(cyclo[CH2CHCHCHCHCH])* → Ir* + cyclo[CH2CHCHCHCHCH]*", "values": "as above"}, {"step": "cyclo[C(CH2CH)CHCHCHCH]* → cyclo[C(CH2C)CHCHCHCH]* + H*", "values": "as above"}, {"step": "cyclo[C(CH2C)CHCHCHCH]* → CHCHCHCHCCH2C*", "values": "as above"}, {"step": "cyclo[CH2CHCHCHCHCH]* → C6H6* + H*", "values": "as above"}, {"step": "CHCHCHCHCCH2C* → CHCCHCHCCH2C* + H*", "values": "as above"}, {"step": "CHCCHCHCCH2C* → CHCCHCHC* + CH2C*", "rev-vdW-DF2": [0.19, 1.16, 2.2, 4.3, 5.7], "r²SCAN+rVV10": [0.15, 1.24, 1.4, 3.6, 5.2], "optB88-vdW": [0.26, 1.11, 2.8, 4.7, 6.1], "RPBE": [0.14, 1.1, 2.9, 4.8, 6.2], "bonds_at_the_saddle": "C–C 2.50 Å", "log10_prefactor": 14.5}, {"step": "C6H6* → C6H6(g)", "rev-vdW-DF2": [3.11, 3.11, -15.5, -9.8, -5.8], "r²SCAN+rVV10": [3.58, 3.58, -20.5, -13.9, -9.3], "optB88-vdW": [2.9, 2.9, -13.3, -8.0, -4.3], "RPBE": [1.42, 1.42, 2.5, 5.0, 6.8], "log10_prefactor": 17.5}, {"step": "CH2C* → CHC* + H*", "values": "as above"}, {"step": "CHC* → CH* + C*", "times": "1/3", "values": "as above"}, {"step": "2 CHC* → CCHCHC*", "times": "1/3", "values": "as above"}, {"step": "CH* → C* + H*", "times": "1/3", "values": "as above"}, {"step": "CCHCHC* + C* → CCHCHCC*", "times": "1/3", "values": "as above"}, {"step": "CCHCHCC* + C* → CCCHCHCC*", "times": "1/3", "values": "as above"}, {"step": "2 H* → H2*, with no saddle by assumption", "times": "11/3", "values": "as above"}, {"step": "H2* → H2(g)", "times": "11/3", "values": "as above"}, {"step": "Ir* → Ir(s)", "values": "as above"}]}, "by_thermodynamics": {"about": "Each reactant's most favourable overall reaction by itself or with the film, whatever its rate, among the calculated solids and this network's gases, by rev-vdW-DF2's free energy at 300 °C.", "Ir(EtCp)(chd)": {"reaction": "Ir(EtCp)(chd)(g) → Ir(s) + 35/4 C(s) + 17/4 CH4(g)", "electronic energy, and free energy at 200, 300 and 400 °C with each gas at 1 bar, in eV": {"rev-vdW-DF2": [-5.58, -7.75, -8.15, -8.54], "r²SCAN+rVV10": [-5.75, -7.93, -8.33, -8.71], "optB88-vdW": [-5.77, -7.94, -8.34, -8.73], "RPBE": [-4.66, -6.84, -7.24, -7.62]}, "agreement": "The functionals agree on the sign at 300 °C, where they differ by up to 1.10 eV, or 14% of its mean size."}, "HCOOH": {"reaction": "HCOOH(g) → 3/4 CO2(g) + 1/4 CH4(g) + 1/2 H2O(g)", "electronic energy, and free energy at 200, 300 and 400 °C with each gas at 1 bar, in eV": {"rev-vdW-DF2": [-0.48, -0.78, -0.84, -0.9], "r²SCAN+rVV10": [-0.51, -0.81, -0.87, -0.93], "optB88-vdW": [-0.5, -0.8, -0.86, -0.92], "RPBE": [-0.62, -0.92, -0.98, -1.04]}, "agreement": "The functionals agree on the sign at 300 °C, where they differ by up to 0.14 eV, or 16% of its mean size."}}, "decomposition_in_the_gas": {"method": "Single points in Gaussian bases in our DFT code, on PBE0-D3(BJ) structures, for the single steps that a search with the learned potential OrbMol-v2 found likeliest. Saddles have transition-state theory's rates, and bonds that break without one a ceiling, from rejoining at every collision. The rates are for 10 Pa of the vapour in 100 Pa of N2, and are forward ones alone, so less is lost where the products rejoin. Surfaces, chains and routes of several steps aren't counted, and can be far faster. Against 5 measured rates of silanes' and aluminium alkyls' eliminations at high pressure, the rates were off by a mean factor of 18.1 in ωB97M-V, 19.8 in PBE0-D3(BJ) and 86.0 in r²SCAN-D4. As free-energy barriers, in ωB97M-V, 8 differences between them of over 0.2 eV (0.68 on average) were 29% off, and 100% had the right sign. So ωB97M-V missed our pass mark (tenfold, with differences under 50% off and 85% right in sign). No transition metal's rate was checked, nor the slowing at low pressure. These rates aren't in the simulation.", "Ir(EtCp)(chd)": {"fastest_at_400_°C": "Ir(EtCp)(chd) → Ir(cyclo[C(CH2)CHCHCHCH])(chd) + CH3", "doubts": ["A cyclic diene can pass its hydrogens to the metal and on to another ligand, or lose them as H2, in several steps, which the total lacks."], "log10 of a ceiling on the calculated channels' forward rate per second at 200, 300 and 400 °C": {"ωB97M-V": [-18.8, -12.1, -7.4], "PBE0-D3(BJ)": [-17.1, -10.7, -6.2], "r²SCAN-D4": [-13.6, -7.8, -3.8], "ωB97M(2)": [-19.1, -12.3, -7.6], "CCSD(T)": [-18.1, -11.6, -7.0]}}, "HCOOH": {"fastest_at_400_°C": "HCOOH → H2O + CO", "log10 of the calculated channels' forward rate per second at 200, 300 and 400 °C": {"ωB97M-V": [-18.4, -13.1, -9.4], "PBE0-D3(BJ)": [-18.0, -12.8, -9.1], "r²SCAN-D4": [-16.7, -11.7, -8.2], "ωB97M(2)": [-18.3, -13.0, -9.3], "CCSD(T)": [-18.4, -13.1, -9.3]}}}}, "simulated_growth": {"about": "Simulated every 25 °C. Growth is the metal's atoms a nm² in the last cycle, and counts from 0.15. It's unlimited, as in chemical vapour deposition, if it's over 30 or if a dose of the precursor by itself still deposits over a quarter as much after 200 to 1,900 s of it, on the shared steps, which lack any traps or routes that this cycle's add. That deposit may then still be changing, by tenfold or more. What one reactant deposits otherwise is named at about that share, and etching is a net loss of the metal. Such rates assume an endless supply of gas. Self-limited growth needn't be saturated, since the cycle may clear the residues that stop a reactant by itself. A window is where growth is self-limited, the metal's share of the deposit is within 9 at.% of the film's, the precursor doesn't go on depositing with its residues, and no foreign solid is named. One is named only if it's favoured at the end of every dose (in unlimited growth, of the precursor's), among the elements and the incomplete set of compounds, nearly all binary, that were calculated. The face also has to hold over one atom a nm² of each of its foreign elements, even if only in whole ligands, so a solid may be favoured within a window too. Of several, the one that gains most for each of its atoms is named, though another may be more stable. Where the cycles swing, and no solid passes that test in all of them, one that passes it in over half of them is named. All four functionals put every checked deposition from a halide, a carbonyl or RuO4 too far uphill, by about half of its enthalpy's mean size, so a lack of growth, or etching, may be false even where they agree.", "doubt": "The precursor's carbon has no sink in the model's main runs, so any that stays shuts the face, and limits the growth by assumption. A lack of deposition by the precursor alone, or a window's upper end, is therefore no sign that it's stable. In the other limit, if its carbon can also become graphite with no barrier, which may be too easy, the precursor alone first goes on depositing at 300 °C in rev-vdW-DF2. Only bare C atoms and chains become graphite, so any other fragments can jam the face, and delay that by over 100 K. At 325 °C in optB88-vdW the cycles don't settle, but swing, and their mean is given. Such swings need the model's uniform layer, and may not be real.", "rev-vdW-DF2": {"outcomes": {"50 to 275 °C": "no growth of Ir, with solid C favoured", "300 to 500 °C": "self-limited growth, with solid C favoured", "525 to 650 °C": "self-limited growth"}, "°C": [100, 150, 200, 250, 300, 350, 400], "Ir in a cycle": [0, 0, 0, 0, 0.38, 0.89, 0.9], "Ir from the precursor alone, with no sink for its carbon": [0, 0, 0, 0, 0, 0, 0], "Ir from the precursor alone, if its residues can form solids, and its carbon graphite, with no barrier": [0, 0, 0, 0, 0.44, 5.4, 28], "C left in broken ligands by its first dose": [19, 18, 18, 17, 17, 17, 16], "at_275_°C_where_the_cycles_give_no_growth": {"left_on_each_nm2": {"CCHCHC*": 2.0, "CCCHCHCC*": 1.6, "CHCCHCHC*": 0.14, "CCHCHCC*": 0.076}, "most_limiting_step": "C* + O* → CO*, in the dose and purge of HCOOH. Its barrier on the bare face is 1.42 eV. Made ten times faster both ways, it raises the growth a few cycles later from 0.00018 to 0.00029, the most of 1 tried that pile up no residue. Over the last 20 of 200 more cycles the mean growth is 0.00017 with that haste, and 3.7e-05 without."}}, "r²SCAN+rVV10": {"outcomes": {"50 to 425 °C": "no growth of Ir, with solid C favoured", "450 to 600 °C": "self-limited growth, with solid C favoured", "625 to 650 °C": "self-limited growth"}, "°C": [100, 150, 200, 250, 300, 350, 400], "Ir in a cycle": [0, 0, 0, 0, 0, 0, 0.017], "Ir from the precursor alone, with no sink for its carbon": [0, 0, 0, 0, 0, 0, 0], "Ir from the precursor alone, if its residues can form solids, and its carbon graphite, with no barrier": [0, 0, 0, 0, 0, 9.8], "C left in broken ligands by its first dose": [24, 24, 24, 22, 18, 18, 18], "at_400_°C_where_the_cycles_give_no_growth": {"left_on_each_nm2": {"CCHCHC*": 1.9, "CCCHCHCC*": 1.7}, "most_limiting_step": "H2* → H2(g), in the dose and purge of HCOOH. Its barrier on the bare face is 0.07 eV. Made ten times faster both ways, it raises the growth a few cycles later from 0.017 to 0.1, the most of 36 tried that pile up no residue. Over the last 20 of 200 more cycles the mean growth is 0.1 with that haste, and 0.017 without."}}, "optB88-vdW": {"outcomes": {"50 to 275 °C": "no growth of Ir, with solid C favoured", "300 to 500 °C": "self-limited growth, with solid C favoured", "525 to 650 °C": "self-limited growth"}, "°C": [100, 150, 200, 250, 300, 350, 400], "Ir in a cycle": [0, 0, 0, 0, 0.45, 1.7, 1.4], "Ir from the precursor alone, with no sink for its carbon": [0, 0, 0, 0, 0, 0, 0], "Ir from the precursor alone, if its residues can form solids, and its carbon graphite, with no barrier": [0, 0, 0, 0, 1.2, 6.7, 44], "where_the_layer_swings_from_cycle_to_cycle_so_that_the_last_ones'_mean_is_given": "325 °C", "C left in broken ligands by its first dose": [18, 18, 17, 17, 17, 17, 16], "at_275_°C_where_the_cycles_give_no_growth": {"left_on_each_nm2": {"CCHCHC*": 2.2, "CCCHCHCC*": 1.3, "CCHCHCC*": 0.37, "CHCCHCHC*": 0.081}, "most_limiting_step": "None was found within a few cycles, but making 2 CHC* → CCHCHC* ten times faster both ways helps later. Over the last 20 of 200 more cycles the mean growth is 0.00014 with that haste, and 5.2e-05 without. No other step was followed so long."}}, "RPBE": {"outcomes": {"50 to 650 °C": "no growth of Ir"}, "°C": [100, 150, 200, 250, 300, 350, 400], "Ir in a cycle": [0, 0, 0, 0, 0, 0, 0], "Ir from the precursor alone, with no sink for its carbon": [0, 0, 0, 0, 0, 0, 0], "Ir from the precursor alone, if its residues can form solids, and its carbon graphite, with no barrier": [0, 0, 0, 0, 0, 0, 0], "C left in broken ligands by its first dose": [0, 0, 0, 0, 0, 0, 0], "at_400_°C_where_the_cycles_give_no_growth": {"left_on_each_nm2": {"O*": 0.36}, "most_limiting_step": "Ir(EtCp)(chd)* → Ir(chd)* + (EtCp)*, in the dose and purge of Ir(EtCp)(chd). Its barrier on the bare face is 0.49 eV. Made ten times faster both ways, it raises the growth a few cycles later from 7e-05 to 0.00065, the most of 52 tried that pile up no residue. Over the last 20 of 200 more cycles the mean growth is 0.00065 with that haste, and 7e-05 without."}}, "rev-vdW-DF2, if every adsorbate crowds every other": {"50 to 650 °C": "no growth of Ir, with solid C favoured"}}, "one_simulated_cycle": {"about": "Cycle 8 of rev-vdW-DF2's simulation at 350 °C, on each nm². Only the largest amounts are given.", "doses": [{"dose": "Ir(EtCp)(chd)", "gases_given_off_less_taken_up": {"H2(g)": 4.7, "CO(g)": 1.7, "Ir(EtCp)(chd)(g)": -0.89, "C6H6(g)": 0.34}, "left_after_its_purge": {"C*": 2.5, "CCCHCHCC*": 1.5, "CHCCHCHC*": 0.19}}, {"dose": "HCOOH", "gases_given_off_less_taken_up": {"HCOOH(g)": -41000, "H2(g)": 38000, "CO2(g)": 38000, "CO(g)": 2500, "H2O(g)": 2500}, "left_after_its_purge": {"C*": 3.3, "CO*": 1.7}}]}, "simulated_window_up_to_400_°C": {"rev-vdW-DF2": "none", "r²SCAN+rVV10": "none", "optB88-vdW": "none", "RPBE": "none", "agreement": "No functional has one.", "rev-vdW-DF2, if every adsorbate crowds every other": "none", "rev-vdW-DF2, if the steps whose tops weren't found have no barrier": "none", "self-limited growth, without the window's other conditions": {"rev-vdW-DF2": "300 to 400 °C", "r²SCAN+rVV10": "none", "optB88-vdW": "300 to 400 °C", "RPBE": "none"}}}